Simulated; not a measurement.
{"formula": "Cu2CdSiSeS3", "space_group": "Cm", "property": "surface energy and band edges", "of": {"face": "(1 1 1)", "terminations": ["half a plane of Cu, with S at 0.38 Å beneath it as cut", "half a plane of Cu, with S at 0.31 Å beneath it as cut"]}, "method": {"name": "r²SCAN on a slab", "program": "dft"}, "notes": ["The cut leaves half of one plane on each side, and a face that ends in a whole plane can have very different values.", "The cut breaks 6.5 Cu–S (2.29 to 2.30 Å), 1.9 Cd–S (2.56 Å), 1.9 Si–Se (2.28 Å) and 0.9 Cu–Se (2.44 Å) bonds per nm², for the two new faces together.", "The slab's two sides differ, so its energy and stress are their means, and any pair of numbers is in the order of the terminations.", "The slab is bare and stoichiometric. A learned potential (PET-OMat) chose its cut.", "The remaining notes are on the crystal's structure and ground state.", "r²SCAN puts Cu's and Ag's filled d levels too high, so such a compound's gap is typically 0.6 to 1.1 eV too narrow, and can close."], "caution": "Some of these results are doubtful; see the notes after them.", "values": {"mean_surface_energy_J_per_m2": null, "ionisation_energy_eV": null, "electron_affinity_eV": null}, "structure": {"cell": {"a": 7.823, "b": 7.805, "c": 6.473, "beta": 126.49}, "sites": [["Cu", "4b", 0, 0.2357, 0], ["Cd", "2a", 0.4908, 0, 0.4784], ["Si", "2a", 0.9813, 0, 0.4806], ["Se", "2a", 0.3443, 0, 0.7537], ["S", "2a", 0.8945, 0, 0.7394], ["S", "4b", 0.3595, 0.2823, 0.2265]], "relaxed_in": "r²SCAN", "starting_structure": "a calculated one from the Open Quantum Materials Database", "slab": {"atoms": 96, "thickness_A": 17.7, "surface_cell": {"a": 10.13, "b": 11.05, "gamma": 74.3}}}, "ground_state": {"method": "r²SCAN", "program": "dft", "energy_above_hull_meV_per_atom": 14, "magnetic_order": "none"}, "notes_on_the_results": {"notes": ["As cut, the slab has an electric field inside, from a polar cut or from charge that passes between its sides, and it wasn't relaxed. Another termination of this face needn't have one. Such a field tilts a slab's levels, and makes its energy depend on its thickness. So its figures are unreliable, and none is given as a value."], "on_the_method": {"known_error": "None applies, since it gives no value."}}, "run_times": {"this_property": ["The learned potential PET-OMat, first guess at the structure, which DFT may not use (8 atoms): 6 s on 4 vCPUs (AMD EPYC).", "The learned potential PET-OMat, screening and relaxations of candidate slabs, 3 runs (at most 128 atoms): from 43 s (1 face) to 3.1 min (13 faces) on 16 vCPUs (Intel Xeon), summing to 4.8 min.", "r²SCAN single point, 9 runs: from 25 s (32 atoms, 6 k-points, cell with vacuum) to 7.3 min (96 atoms, 30 k-points, cell with vacuum) on 16 vCPUs (AMD EPYC), summing to 14 min.", "r²SCAN single point, 9 runs: from 15 s (8 atoms, 80 k-points) to 98 s (24 atoms, 16 k-points, cell with vacuum) on 4 vCPUs, summing to 6.7 min.", "r²SCAN relaxation in a fixed cell, 3 runs (cell with vacuum): from 38 s (24 atoms, 9 k-points, 5 steps) to 1.7 min (32 atoms, 6 k-points, 7 steps) on 4 vCPUs (Intel Xeon 6975P-C), summing to 3.7 min.", "r²SCAN relaxation in a fixed cell, 3 runs (cell with vacuum): from 38 s (32 atoms, 9 k-points, 3 steps) to 53 s (40 atoms, 9 k-points, 6 steps) on 16 vCPUs (AMD EPYC), summing to 2.3 min.", "r²SCAN single point with band energies, 3 runs (cell with vacuum): from 70 s (40 atoms, 16 k-points, bands at 20 k-points) to 93 s (32 atoms, 16 k-points, bands at 38 k-points) on 16 vCPUs (AMD EPYC), summing to 4.1 min.", "r²SCAN single point with band energies, 2 runs (8 atoms, bands at 1 k-point): 10 s (48 k-points) and 14 s (100 k-points) on 4 vCPUs (AMD EPYC).", "HSE06 single point with band energies (8 atoms, 100 k-points, bands at 3 k-points): 26 s on 16 vCPUs (AMD EPYC).", "HSE06 single point, 3 runs (cell with vacuum): from 4.5 min (24 atoms, 4 k-points) to 12 min (32 atoms, 6 k-points) on 16 vCPUs (AMD EPYC), summing to 24 min.", "Together these used 14 vCPU-hours.", "These runs were for 4 cuts of its faces together."]}}